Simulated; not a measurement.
{"material": "amorphous SiO₂/largely crystalline HfO₂ with an oxide layer of 75% Pm and 25% W", "family": "dipole layers between amorphous silica and largely crystalline hafnia", "design": {"dopant": "W", "codopant": "Pm", "share": 75}, "added_cations_1e14_per_cm2": {"Pm": 5.44, "W": 1.81}, "method": "Learned potentials made this structure. NEP89 quenched the two films, and PET-MAD relaxed them, and then, with every mass set to 25 u, melted the middle of the stack at 5000 K, held it at 3200 K for 4.5 ps, cooled it to 1400 K in 9 ps and then to 100 K, and relaxed it. r²SCAN in our DFT code at 500 eV (PAW, Γ point, dipole correction) then relaxed it for up to 12 steps, towards 0.12 eV/Å. Atoms tagged 0 stayed where the potentials put them, and those tagged 2 moved as one body. The undoped stacks' and crystalline oxides' values were calculated beforehand in our DFT code, with the same PAW files. A threshold shift is the vacuum step of a blank, which is the same stack with a layer of HfO₂, less this stack's. The learned potential is poor for open 4f shells, so it melted La in place of Pm, and only the DFT relaxation tells the two apart. There Pm is trivalent, with its 4f electrons held in the core, so their levels are left out of the gap.", "check_against_measurements": "This method missed its check: for six elements, differences between mean shifts were 0.32 V off, where 0.25 was allowed and predicting no change gives 0.44. That supports a large change's direction, and not its size. The other quantities are unchecked. No measured shift was compared for Pm. No measured shift was compared for W.", "limits": "There is no silicon channel, gate metal or fixed charge, and the layer was put at the interface by hand. The potentials have no explicit long-range electrostatics. PET-MAD's energies favour large dipoles more than r²SCAN's do, so it probably exaggerates differences between layers. The slab's free faces can set its gap. The melt's height is fixed by an assumed volume for each oxide, which the added thickness mostly repeats.", "note": "This is one small glass. Its step scatters from glass to glass by 0.6 to 1.2 V, depending on the layer, so only the mean of many is a prediction. A state's shares are as our DFT code divides it among the atoms, and another division would give other shares.", "caution": "Some of these results are doubtful; see the notes after them.", "zero_of_the_shifts": "The blank only adds HfO₂ to HfO₂, which should shift nothing, yet its vacuum step lies 0.26 ± 0.05 V from that of the stack with no layer, for an unknown cause. So the zero of these shifts is unsure by about that much, and those from the blank were mostly more negative than the measured ones.", "threshold_shift_of_all_cells_V": {"mean": -0.418, "standard_error": 0.075, "cells": 128, "mean_from_the_stack_with_no_layer": -0.153}, "r2SCAN": {"vacuum_step_hafnia_less_silica_eV": -0.986, "slab_gap_eV": 3.107, "highest_filled_state_shares": {"Si": 0.03, "O": 0.95, "Hf": 0.0, "W": 0.0, "Pm": 0.01}, "lowest_empty_state_shares": {"Si": 0.01, "O": 0.38, "Hf": 0.03, "W": 0.56, "Pm": 0.02}, "threshold_shift_V": -1.097, "largest_force_left_eV_per_angstrom": 0.097, "dopants": {"Pm": {"effective_coordination_number": 5.71, "oxygen_bond_angstrom": 2.381, "share_of_its_oxygens_on_Si": 0.58, "share_of_its_oxygens_on_Hf": 0.39}, "W": {"effective_coordination_number": 4.71, "oxygen_bond_angstrom": 1.853, "share_of_its_oxygens_on_Si": 0.11, "share_of_its_oxygens_on_Hf": 0.22}}, "Si_O_Si_bridges": 39, "oxygens_on_one_Si": 18, "O_O_bonds": 0}, "structure_from_the_learned_potentials": {"cell_angstrom": [10.5, 10.5, 30.0], "elements": "Si Si Si O O Si O Si O O O O O Si O Si O Si O O O Si O O Si O O O O O Si Si Si O Si Si O Si O O O O Si O Si O O O O O Si Si O O O Si Si O O O Si O O Si O O O O O O O O Hf O O O Hf O O O O O O O O O O O Hf Hf O O O O Hf O Hf Hf Hf Hf Hf O O O O Hf O Hf O Hf Hf O O O O Hf O O Hf O Hf Hf Hf O O Hf Hf O Hf Hf O O O O Hf O O O O O O O O O O O W O O Pm O Pm O O O O Pm W Pm Pm O O O O O Pm O", "tags": "10000010011110101010001000001111110011000001101000111111111011110110100012221221221222211111122111212121121212221121112221122111221221211122122111111111111111111111111", "positions_angstrom": [[6.612, 9.355, 15.118], [4.351, 6.326, 8.945], [2.448, 8.462, 8.096], [2.838, 4.144, 6.256], [7.627, 9.33, 5.398], [5.653, 1.527, 7.846], [5.32, 0.558, 9.097], [7.677, 0.293, 6.093], [6.146, 0.677, 6.526], [0.69, 2.593, 10.072], [7.51, 6.741, 18.394], [1.116, 0.733, 16.811], [7.451, 8.021, 15.541], [7.079, 5.138, 6.199], [8.931, 10.454, 12.009], [1.261, 4.443, 6.506], [4.082, 6.372, 10.528], [0.442, 7.311, 6.447], [5.039, 9.152, 14.784], [1.574, 8.473, 6.713], [0.241, 3.421, 5.705], [9.214, 2.897, 6.021], [3.226, 4.506, 14.218], [8.537, 1.519, 5.362], [8.112, 7.9, 6.028], [5.745, 7.101, 8.787], [7.882, 7.853, 7.649], [10.353, 6.924, 7.898], [5.824, 4.648, 12.148], [0.751, 0.243, 11.156], [0.003, 7.768, 9.374], [9.756, 10.41, 10.607], [6.567, 5.898, 12.809], [1.802, 4.886, 10.615], [7.291, 6.694, 8.638], [4.309, 4.074, 6.935], [2.068, 8.677, 16.205], [1.186, 8.118, 17.461], [3.362, 9.729, 8.444], [4.557, 2.524, 7.247], [8.149, 4.062, 5.637], [8.451, 0.153, 7.511], [8.473, 1.536, 8.379], [9.619, 9.121, 9.65], [4.156, 10.19, 9.774], [7.405, 5.312, 7.79], [1.512, 8.306, 9.401], [3.285, 7.091, 8.01], [7.002, 2.208, 8.449], [9.685, 7.836, 5.594], [5.38, 9.928, 17.403], [9.046, 5.912, 11.019], [7.915, 6.515, 10.063], [4.533, 8.952, 10.751], [8.307, 5.821, 12.495], [2.213, 0.688, 11.816], [9.02, 10.112, 13.598], [9.026, 1.149, 9.849], [2.138, 2.244, 12.303], [4.376, 4.826, 8.369], [4.576, 7.564, 11.605], [6.121, 7.293, 12.036], [6.212, 6.061, 14.375], [0.744, 4.118, 9.695], [0.984, 4.418, 8.126], [3.319, 0.738, 10.641], [4.262, 0.601, 17.194], [9.368, 2.627, 7.619], [4.862, 8.38, 17.403], [7.318, 6.586, 5.464], [1.026, 5.926, 5.868], [5.529, 4.662, 6.009], [1.384, 9.784, 20.501], [3.845, 6.378, 22.816], [6.332, 1.131, 24.575], [3.845, 9.877, 22.817], [6.469, 3.004, 20.483], [6.374, 6.378, 22.618], [1.127, 6.374, 22.639], [5.28, 4.591, 21.075], [6.331, 4.629, 24.572], [3.533, 1.124, 24.635], [3.031, 9.864, 19.252], [8.772, 8.126, 24.638], [1.087, 4.624, 24.595], [6.332, 8.134, 24.568], [9.102, 2.871, 22.823], [4.77, 3.059, 18.898], [6.875, 9.796, 20.61], [3.914, 8.047, 19.336], [5.253, 8.24, 20.89], [0.084, 4.627, 21.105], [4.792, 6.218, 19.233], [6.374, 9.885, 22.614], [2.384, 6.375, 24.218], [7.71, 1.176, 20.841], [1.212, 6.294, 20.485], [6.682, 6.41, 16.469], [10.219, 1.122, 23.118], [9.001, 1.269, 19.28], [7.625, 9.876, 24.203], [2.464, 7.943, 20.778], [1.129, 9.876, 22.637], [5.175, 1.221, 20.942], [2.313, 4.606, 19.797], [2.384, 2.873, 24.218], [0.392, 4.403, 13.799], [10.216, 4.622, 23.121], [7.774, 7.948, 20.664], [7.625, 6.375, 24.205], [2.384, 9.875, 24.219], [9.101, 9.874, 22.821], [10.434, 8.215, 20.928], [10.188, 7.612, 17.017], [6.376, 2.874, 22.615], [1.13, 2.982, 20.503], [2.441, 1.473, 20.346], [8.388, 9.858, 19.104], [7.624, 2.872, 24.204], [3.532, 8.125, 24.634], [4.963, 4.627, 23.099], [3.79, 4.69, 18.276], [6.468, 6.276, 20.467], [1.129, 2.869, 22.636], [3.847, 2.876, 22.819], [9.192, 7.984, 19.13], [4.068, 1.145, 19.286], [7.674, 4.71, 20.322], [4.962, 8.129, 23.097], [4.964, 1.127, 23.098], [1.421, 5.983, 15.521], [1.088, 8.126, 24.595], [8.771, 4.622, 24.636], [8.236, 5.317, 16.15], [10.218, 8.125, 23.12], [10.236, 6.261, 19.201], [10.47, 0.949, 20.851], [9.824, 8.806, 13.95], [1.088, 1.127, 24.595], [8.774, 1.122, 24.637], [2.236, 7.084, 18.298], [9.102, 6.374, 22.826], [3.531, 4.626, 24.633], [5.679, 10.172, 18.999], [2.551, 10.239, 13.043], [3.609, 7.207, 12.827], [1.731, 4.172, 15.142], [10.272, 6.942, 10.766], [10.363, 3.444, 16.257], [8.989, 4.536, 18.259], [6.653, 10.248, 16.496], [10.392, 2.713, 12.18], [1.603, 2.276, 14.889], [2.502, 3.985, 16.863], [7.619, 2.651, 18.809], [9.678, 4.507, 10.489], [3.676, 7.039, 15.094], [10.366, 1.651, 15.997], [9.727, 6.703, 14.834], [2.921, 0.164, 15.208], [9.76, 0.993, 14.291], [10.42, 2.748, 18.975], [9.042, 1.21, 17.075], [7.468, 10.182, 14.032], [4.856, 5.543, 16.718], [3.56, 4.263, 11.866], [0.584, 9.138, 18.675]]}, "structure_after_r2SCAN": {"cell_angstrom": [10.5, 10.5, 30.0], "elements": "Si Si Si O O Si O Si O O O O O Si O Si O Si O O O Si O O Si O O O O O Si Si Si O Si Si O Si O O O O Si O Si O O O O O Si Si O O O Si Si O O O Si O O Si O O O O O O O O Hf O O O Hf O O O O O O O O O O O Hf Hf O O O O Hf O Hf Hf Hf Hf Hf O O O O Hf O Hf O Hf Hf O O O O Hf O O Hf O Hf Hf Hf O O Hf Hf O Hf Hf O O O O Hf O O O O O O O O O O O W O O Pm O Pm O O O O Pm W Pm Pm O O O O O Pm O", "tags": "10000010011110101010001000001111110011000001101000111111111011110110100012221221221222211111122111212121121212221121112221122111221221211122122111111111111111111111111", "positions_angstrom": [[6.556, 9.066, 14.963], [4.351, 6.326, 8.945], [2.448, 8.462, 8.096], [2.838, 4.144, 6.256], [7.627, 9.33, 5.398], [5.653, 1.527, 7.846], [5.333, 0.539, 9.096], [7.677, 0.293, 6.093], [6.146, 0.677, 6.526], [0.674, 2.584, 10.004], [7.454, 6.407, 18.246], [1.089, 0.47, 16.594], [7.411, 7.729, 15.38], [7.079, 5.138, 6.199], [8.867, 10.199, 11.892], [1.261, 4.443, 6.506], [4.045, 6.381, 10.516], [0.442, 7.311, 6.447], [4.961, 8.873, 14.692], [1.574, 8.473, 6.713], [0.241, 3.421, 5.705], [9.214, 2.897, 6.021], [3.131, 4.406, 14.147], [8.537, 1.519, 5.362], [8.112, 7.9, 6.028], [5.745, 7.101, 8.787], [7.882, 7.853, 7.649], [10.353, 6.924, 7.898], [5.776, 4.622, 11.957], [0.693, 0.338, 11.228], [0.028, 7.753, 9.37], [9.76, 10.387, 10.571], [6.489, 5.828, 12.716], [1.787, 4.918, 10.581], [7.291, 6.694, 8.638], [4.309, 4.074, 6.935], [2.052, 8.405, 16.027], [1.139, 7.84, 17.265], [3.362, 9.729, 8.444], [4.557, 2.524, 7.247], [8.149, 4.062, 5.637], [8.451, 0.153, 7.511], [8.473, 1.536, 8.379], [9.703, 9.148, 9.544], [4.145, 10.192, 9.777], [7.405, 5.312, 7.79], [1.546, 8.262, 9.42], [3.285, 7.091, 8.01], [7.002, 2.208, 8.449], [9.685, 7.836, 5.594], [5.332, 9.608, 17.21], [9.029, 5.895, 11.03], [7.901, 6.479, 10.062], [4.466, 8.961, 10.794], [8.242, 5.803, 12.492], [2.224, 0.788, 11.77], [8.971, 9.873, 13.475], [9.016, 1.15, 9.858], [2.146, 2.357, 12.195], [4.376, 4.826, 8.369], [4.504, 7.548, 11.626], [6.054, 7.28, 12.047], [6.043, 5.865, 14.274], [0.746, 4.117, 9.692], [0.984, 4.418, 8.126], [3.265, 0.778, 10.543], [4.208, 0.276, 16.991], [9.368, 2.627, 7.619], [4.836, 8.047, 17.228], [7.318, 6.586, 5.464], [1.026, 5.926, 5.868], [5.529, 4.662, 6.009], [1.349, 9.479, 20.299], [3.814, 6.061, 22.612], [6.301, 0.815, 24.371], [3.814, 9.56, 22.613], [6.431, 2.69, 20.266], [6.344, 6.061, 22.414], [1.096, 6.057, 22.435], [5.247, 4.267, 20.865], [6.3, 4.312, 24.368], [3.502, 0.807, 24.432], [3.008, 9.554, 19.092], [8.741, 7.809, 24.434], [1.056, 4.308, 24.391], [6.301, 7.818, 24.364], [9.07, 2.554, 22.62], [4.747, 2.738, 18.684], [6.839, 9.488, 20.407], [3.863, 7.729, 19.168], [5.224, 7.938, 20.69], [0.04, 4.329, 20.905], [4.743, 5.908, 19.066], [6.343, 9.568, 22.41], [2.353, 6.058, 24.014], [7.662, 0.885, 20.629], [1.14, 5.98, 20.273], [6.621, 6.133, 16.312], [10.188, 0.806, 22.914], [8.945, 0.982, 19.068], [7.594, 9.559, 23.999], [2.417, 7.619, 20.589], [1.098, 9.559, 22.434], [5.124, 0.9, 20.742], [2.264, 4.307, 19.603], [2.352, 2.557, 24.014], [0.277, 4.274, 13.701], [10.185, 4.306, 22.917], [7.74, 7.638, 20.484], [7.594, 6.059, 24.001], [2.353, 9.558, 24.015], [9.07, 9.557, 22.618], [10.395, 7.886, 20.716], [10.118, 7.398, 16.833], [6.345, 2.557, 22.412], [1.068, 2.684, 20.294], [2.386, 1.2, 20.083], [8.355, 9.55, 18.923], [7.593, 2.555, 24.0], [3.501, 7.808, 24.431], [4.932, 4.311, 22.895], [3.758, 4.375, 18.118], [6.445, 5.963, 20.263], [1.098, 2.552, 22.432], [3.816, 2.56, 22.616], [9.147, 7.673, 18.944], [4.029, 0.84, 19.085], [7.642, 4.39, 20.106], [4.931, 7.812, 22.893], [4.933, 0.81, 22.894], [1.312, 5.779, 15.47], [1.057, 7.81, 24.392], [8.74, 4.305, 24.432], [8.2, 5.074, 15.998], [10.186, 7.808, 22.916], [10.172, 5.929, 18.966], [10.432, 0.652, 20.645], [9.782, 8.577, 13.866], [1.057, 0.81, 24.391], [8.743, 0.805, 24.433], [2.181, 6.804, 18.093], [9.071, 6.058, 22.622], [3.5, 4.31, 24.429], [5.637, 9.87, 18.8], [2.625, 10.325, 12.959], [3.54, 7.05, 12.818], [1.628, 3.981, 15.047], [10.237, 6.947, 10.758], [10.277, 3.209, 16.156], [8.906, 4.241, 18.071], [6.63, 9.942, 16.347], [10.385, 2.656, 12.091], [1.514, 2.089, 14.725], [2.431, 3.716, 16.729], [7.572, 2.364, 18.578], [9.684, 4.486, 10.536], [3.615, 6.777, 15.074], [10.318, 1.421, 15.821], [9.654, 6.495, 14.756], [2.834, -0.108, 15.135], [9.685, 0.797, 14.113], [10.325, 2.499, 18.789], [9.02, 0.887, 16.886], [7.402, 9.895, 13.877], [4.77, 5.276, 16.564], [3.491, 4.38, 11.875], [0.566, 8.855, 18.491]]}, "notes_on_the_results": {"known_limit": "Where our DFT code holds a lanthanide's 4f shell in the core, it uses pslibrary's PAW files with an added f projector. That projector was set by agreement with VASP, so a repeat in VASP isn't wholly independent. "}, "run_times": ["melt and quench of 2 cells with the learned potential PET-MAD, 64 runs (167 atoms): 3,200 to 5,192 s each on 4 vCPUs (AMD EPYC, Intel Xeon).", "r²SCAN relaxation in our DFT code, 128 runs (167 atoms): 168 to 844 s each on 16 vCPUs (AMD EPYC, Intel Xeon).", "HSE06 single point in our DFT code, 4 runs (167 atoms): 476 to 1,114 s each on 16 vCPUs (AMD EPYC, Intel Xeon)."]}